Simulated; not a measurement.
{"formula": "PtCu7", "space_group": "Fm-3m", "property": "electric field gradients and quadrupole couplings", "method": {"name": "r²SCAN", "program": "dft", "known_error": "In our tests on 74 crystals, 83 quadrupole couplings of various elements lay typically 10% from the measured ones, and within 25% four times in five, though small ones can be far off."}, "notes": ["The gradients are for atoms at rest. Vzz is the tensor's principal value of largest size. A coupling is the size of eQVzz/h, for the isotope's tabulated quadrupole moment Q (Stone, IAEA, INDC(NDS)-0833, 2021). A site's number counts its element's sites in the structure's order.", "Spin–orbit coupling is left out, which can move the gradients at and beside Pt. In our tests it moved some heavy elements' by next to nothing, and Bi's in Bi₂Se₃ by over half."], "structure": {"cell": {"a": 7.275}, "sites": [["Pt", "4a", 0, 0, 0], ["Cu", "4b", 0.5, 0.5, 0.5], ["Cu", "24d", 0, 0.25, 0.25]], "relaxed_in": "r²SCAN", "starting_structure": "a calculated one from the Alexandria database"}, "values": {"sites": {"Pt": {"Vzz_1e21_V_per_m2": 0.0}, "Cu1": {"Vzz_1e21_V_per_m2": 0.0}, "Cu2": {"Vzz_1e21_V_per_m2": -3.04, "asymmetry": 0.2, "Vzz_axis": "along ⟨110⟩ (towards a neighbouring Pt)", "isotope": "63Cu", "quadrupole_coupling_size_MHz": 16.2, "highest_NQR_line_MHz": 8.13}}}, "ground_state": {"method": "r²SCAN", "program": "dft", "energy_above_hull_meV_per_atom": 0, "magnetic_order": "none"}, "notes_on_the_results": {"notes": ["By Löwdin's projections, Cu2's d orbitals hold 9.79 electrons, and dxy + dx²−y² − (dxz + dyz)/2 − dz² is +0.03, with z along the axis of Vzz. These counts move charge from anions to cations, so they compare only between sites with like neighbours, and to about 0.03 electron. A positive imbalance makes Vzz more positive, but uneven p orbitals, which aren't counted, often outweigh it."]}, "run_times": {"this_property": ["r²SCAN single point with electric field gradients, 2 runs (8 atoms): 13 s (2,000 k-points) and 23 s (16×16×16 k-mesh) on 4 vCPUs (AMD EPYC).", "r²SCAN single point (8 atoms, 1,024 k-points): 13 s on 4 vCPUs (AMD EPYC).", "Together these used 3.3 vCPU-minutes."]}}